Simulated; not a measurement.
{"formula": "Hf3O3N2", "space_group": "Cmcm", "property": "point defect", "of": {"defect": "S on N's site"}, "method": {"name": "r²SCAN supercell at one k-point, searched from several starting structures in PBEsol, relaxed in VASP, given its energies by single points in our DFT code, corrected for its size, and set against HSE06's band edges", "program": "VASP 6.6.1 for the supercells' structures, with our DFT code for their energies, our DFT code for the band edges and the permittivity, and pydefect 0.10.1 for the correction", "known_error": "Twenty donors' levels were 0.15 eV from measured ones on average, but the seven deeper than 0.1 eV were 0.4 off and the worst 1.4; formation energies were 0.5 eV off for Schottky and Frenkel pairs, nearly all in halides, and a like calculation of neutral oxygen vacancies was 0.8 eV off. All those tests but the oxygen vacancies' had VASP's energies for the supercells, and not our DFT code's. The cells weren't relaxed again in our DFT code, which would usually change the energies only slightly. A capture's relaxation and emission peak are more sensitive to that."}, "notes": ["Charges from +1 to −3 were calculated, in a supercell of 80 atoms whose images lie 10.5 Å apart. There, at one mean-value k-point, away from Γ, VASP relaxed 23 defect structures with PBEsol, and then, with r²SCAN, the best at each charge that the defect held. A relaxation stops, often at its first step in the second functional, once it is predicted to gain under 4 meV more in the first or 8 meV in the second, and that gain is counted. One that runs out of steps may have up to 50 meV left. The size correction (after Kumagai and Oba) uses a static permittivity of 12 to 22 by axis.", "The remaining notes are on the crystal's structure and ground state.", "The gap in r²SCAN is typically 20 to 30% too narrow, by our tests."], "caution": "Some of these results are doubtful; see the notes after them.", "structure": {"cell": {"a": 4.031, "b": 10.51, "c": 10.535}, "sites": [["Hf", "4c", 0, 0.1918, 0.25], ["Hf", "8f", 0, 0.1438, 0.5571], ["O", "4c", 0, 0.7519, 0.25], ["O", "8f", 0, 0.0436, 0.116], ["N", "8f", 0, 0.3008, 0.0789]], "relaxed_in": "r²SCAN", "starting_structure": "a calculated one from the Materials Project"}, "values": {"host_band_gap_eV": 4.58, "stable_charges": [1, -1, -2, -3], "transition_levels": [{"charges": "+1/-1", "above_valence_band_eV": 3.3, "below_conduction_band_eV": 1.28}, {"charges": "-1/-2", "above_valence_band_eV": 4.06, "below_conduction_band_eV": 0.52}, {"charges": "-2/-3", "above_valence_band_eV": 4.34, "below_conduction_band_eV": 0.24}], "formation_energy_with_fermi_level_at_valence_band_top_eV": {"+1": -0.41, "0": 3.08, "-1": 6.18, "-2": 10.24, "-3": 14.58}, "formation_energy_with_fermi_level_in_mid_gap_eV": 1.88, "growth_for_these_energies": {"favours_the_defect": "most", "chemical_potentials_from_elements_at_0_K_eV": {"S": -2.31, "N": -1.79}, "in_equilibrium_with": ["the phases into which the crystal would decompose, in its place", "solid HfO₂ from the Materials Project", "solid Hf₂ON₂ from the Materials Project", "solid HfN from OQMD", "solid Hf₂N₂S (structure by analogy)"]}, "unpaired_electrons": {"+1": 0, "-1": 0, "-2": 1, "-3": null}, "capture_of_a_carrier": {"charge_before": -1, "captures": "hole", "zero_phonon_line_eV": 3.1, "relaxation_energy_eV": 0.84, "mean_phonon_energy_meV": 51, "huang_rhys_factor": null, "classical_barrier_to_nonradiative_capture_eV": null, "emission_peak_if_radiative_eV": 2.26, "emission_width_at_300_K_eV": 0.56}}, "ground_state": {"method": "r²SCAN", "program": "our DFT code", "energy_above_hull_meV_per_atom": 25, "magnetic_order": "none"}, "notes_on_the_results": {"notes": ["Aligned by the mean electrostatic potential, HSE06's valence-band top lies 0.48 eV below r²SCAN's, and its conduction-band bottom 0.32 eV above r²SCAN's, whose gap is 3.77 eV with the supercell's settings. These values leave out spin–orbit coupling, which hardly changes the ground state's gap. Unless it is said below, a deep level stays put while those edges move, so its depth changes by that edge's shift.", "The formation energies and levels are from single points in our DFT code with r²SCAN, at the same k-point, on the structures that VASP relaxed: the perfect cell's and the defect's at charges of +1, 0, −1, −2 and −3. The elements' energies are our DFT code's too, as the chemical potentials are. The structures, the spins, the orbitals that decide which states count and the relaxation that follows a capture are VASP's. So are r²SCAN's own gap and band edges above.", "The level (+1/−1) takes more than one electron at once (negative U), and there the charge 0 lies 0.20 eV higher.", "At a charge of +1, it has 4 Hf at 2.38 to 2.76 Å and 2 O at 2.90 Å, where N had 4 Hf at 2.11 to 2.19 Å and 2 O at 2.75 Å, and lies 0.6 Å off the site. At a charge of −1, it has 3 Hf at 2.55 to 2.82 Å, 4 O at 2.80 to 3.07 Å and 1 N at 3.09 Å, where N had 4 Hf at 2.11 to 2.19 Å and 2 O at 2.75 Å (of which 1 Hf is now 4.14 Å away), and lies 1.9 Å off the site. At a charge of −2, with one unpaired electron and 74% of the atoms' spin on three Hf, it has 3 Hf at 2.54 to 2.68 Å, 4 O at 2.80 to 3.10 Å and 1 N at 3.09 Å, where N had 4 Hf at 2.11 to 2.19 Å and 2 O at 2.75 Å (of which 1 Hf is now 4.06 Å away), and lies 1.9 Å off the site. At a charge of −3, it has 3 Hf at 2.55 to 2.63 Å and 2 O at 2.79 Å, where N had 4 Hf at 2.11 to 2.19 Å (of which 1 Hf is now 3.95 Å away), and lies 1.9 Å off the site.", "These energies put the crystal 7 meV per atom above its competing phases of other formulas, which is within the functional's error, so it is taken as level with them, which narrows the chemical potentials' range or fixes them.", "At a charge of −1 the defect can capture a hole from the valence-band top, which frees 3.10 eV. The atoms then move, by 3.0 amu^½ Å in mass-weighted distance, and give 0.84 eV to phonons, so the emission peaks at 2.26 eV. Of that relaxation, 0.26 eV is the correction for the cell's size, mostly for the ions' polarisation beyond it. The motion and its forces are only those within the cell. By the forces that set off that motion, the phonons' mean energy is 51 meV. That makes the band 0.49 eV wide at half its height in the cold, and 0.56 eV at 300 K. The classical barrier to capture and the Huang–Rhys factor are too sensitive to the small forces that were left on the initial structure to be given. Any error in HSE06's gap passes into these energies. This capture is at the level (0/−1), 3.10 eV above the valence-band top and 1.48 eV below the conduction-band bottom. That isn't among the levels above, since the state at a charge of 0 misses being stable by 0.20 eV where it comes nearest. In that state, with one unpaired electron and 46% of the atoms' spin on two Hf, it has 3 Hf at 2.51 to 2.71 Å and 4 O at 2.84 to 2.99 Å, where N had 4 Hf at 2.11 to 2.19 Å and 2 O at 2.75 Å (of which 1 Hf is now 3.95 Å away), and lies 1.7 Å off the site. Stiff modes rule the phonons' mean energy, so a Huang–Rhys factor made from it would be a lower bound. In our tests in GaN, this method's emission peaks were 0.15 to 0.9 eV too low.", "The spin isn't settled, since with two unpaired electrons the charge of −3 lies only about 0.14 eV higher than with none. That near the conduction-band bottom, and at so high a charge, (−2/−3) may not lie in the gap at all, given the error of the correction for the cell's size.", "N₂ and O₂ are taken as no richer than at 1000 K and 1 bar, and all else is at 0 K. With the Fermi level less than 0.41 eV above the valence-band top its energy is below zero, so it would form until it had pushed the Fermi level back. The supercell's shape and volume were held, and the strain around this S reaches its images, so the formation energies may be too high or too low.", "The level (−2/−3) lies inside r²SCAN's own conduction band, and would leave the gap if it moved with that edge to HSE06's. Each charge's spin was chosen at a k-point that splits degenerate levels, and in PBEsol unless another came close there, so a higher one may be the true one. Only the nearest neighbours are listed, so longer bonds may be left out. HSE06 often makes so wide a gap too narrow, by a few tenths of an eV or, in the widest, by over 2 eV, so levels may lie further from one edge or both than is given, and one just inside the true gap may be missed. The edges' error also passes into the formation energies of charged states, and of those with a shallow or localised carrier.", "The remaining notes are on the crystal's structure and ground state.", "The crystal lies 25 meV per atom above another structure of this formula, one from our own calculations in space group Cmc2_1."]}, "run_times": {"this_property": ["Our DFT code, r²SCAN single point, 7 runs: from 7 s (16 atoms, 48 k-points) to 1.8 min (80 atoms, 1 k-point, spin-polarised) on 4 vCPUs (Intel Xeon), summing to 6.2 min.", "Our DFT code, HSE06 single point with band energies (16 atoms, 24 k-points, bands at 3 k-points): 56 s on 16 vCPUs (Intel Xeon).", "Our DFT code, r²SCAN single point with band energies (16 atoms, 96 k-points, bands at 4 k-points): 12 s on 4 vCPUs (Intel Xeon 6975P-C).", "Our DFT code, r²SCAN DFPT Γ-point phonons, permittivity and Born charges with their ground state (16 atoms, 48 k-points, further k-points of its own for the field's response): 60 s on 16 vCPUs (AMD EPYC).", "pydefect, finite-size charge corrections, 26 runs: 1 to 3 s each on 4 vCPUs, summing to 53 s.", "Its runs, timed or not, include those on the perfect crystal, and any on an element, but not those behind its hull of competing phases."]}}